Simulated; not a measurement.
{"formula": "Ca4SbAsI2", "space_group": "P2/m", "property": "electric field gradients and quadrupole couplings", "method": {"name": "r²SCAN+rVV10", "program": "dft", "known_error": "In our tests on 74 crystals, 83 quadrupole couplings of various elements lay typically 10% from the measured ones, and within 25% four times in five, though small ones can be far off."}, "notes": ["The gradients are for atoms at rest. Vzz is the tensor's principal value of largest size. A coupling is the size of eQVzz/h, for the isotope's tabulated quadrupole moment Q (Stone, IAEA, INDC(NDS)-0833, 2021). A site's number counts its element's sites in the structure's order.", "Spin–orbit coupling is left out, which can move the gradients at and beside Sb and I. In our tests it moved some heavy elements' by next to nothing, and Bi's in Bi₂Se₃ by over half.", "The remaining notes are on the crystal's structure and ground state.", "The gap in r²SCAN+rVV10 is typically 20 to 30% too narrow, by our tests."], "structure": {"cell": {"a": 7.773, "b": 4.474, "c": 7.869, "beta": 109.23}, "sites": [["Ca", "2m", 0.2768, 0, 0.801], ["Ca", "2n", 0.2462, 0.5, 0.2032], ["Sb", "1a", 0, 0, 0], ["As", "1e", 0.5, 0.5, 0], ["I", "1f", 0, 0.5, 0.5], ["I", "1g", 0.5, 0, 0.5]], "relaxed_in": "r²SCAN+rVV10", "starting_structure": "a calculated one from the Alexandria database"}, "values": {"sites": {"Ca1": {"Vzz_1e21_V_per_m2": 1.63, "asymmetry": 0.13, "isotope": "43Ca", "quadrupole_coupling_size_MHz": 1.61, "highest_NQR_line_MHz": 0.344}, "Ca2": {"Vzz_1e21_V_per_m2": 1.64, "asymmetry": 0.13, "isotope": "43Ca", "quadrupole_coupling_size_MHz": 1.62, "highest_NQR_line_MHz": 0.345}, "Sb": {"Vzz_1e21_V_per_m2": 4.37, "asymmetry": 0.78, "isotope": "121Sb", "quadrupole_coupling_size_MHz": 57.4, "highest_NQR_line_MHz": 15.7}, "As": {"Vzz_1e21_V_per_m2": 3.36, "asymmetry": 0.7, "isotope": "75As", "quadrupole_coupling_size_MHz": 25.3, "highest_NQR_line_MHz": 13.6}, "I1": {"Vzz_1e21_V_per_m2": 3.91, "asymmetry": 0.61, "Vzz_axis": "at 55° to its shortest bond (to Ca)", "isotope": "127I", "quadrupole_coupling_size_MHz": 65.0, "highest_NQR_line_MHz": 18.3}, "I2": {"Vzz_1e21_V_per_m2": -3.06, "asymmetry": 0.14, "Vzz_axis": "at 52° to its shortest bond (to Ca)", "isotope": "127I", "quadrupole_coupling_size_MHz": 50.9, "highest_NQR_line_MHz": 15.2}}}, "ground_state": {"method": "r²SCAN+rVV10", "program": "dft", "energy_above_hull_meV_per_atom": 19, "magnetic_order": "none"}, "notes_on_the_results": {"notes": ["By Löwdin's projections, I1's p orbital along the axis of Vzz holds 1.82 electrons, and the two across it 1.82 each on average; I2's p orbital along the axis of Vzz holds 1.82 electrons, and the two across it 1.80 each on average. These counts move charge from anions to cations, so they compare only between sites with like neighbours, and to about 0.03 electron. In our tests an imbalance of under 0.2 electron followed the gradient poorly."]}, "run_times": {"this_property": ["r²SCAN+rVV10 single point with electric field gradients (8 atoms, 144 k-points): 21 s on 4 vCPUs (Intel Xeon).", "r²SCAN+rVV10 single point (8 atoms, 144 k-points): 39 s on 4 vCPUs (Intel Xeon).", "Together these used 4.0 vCPU-minutes."]}}